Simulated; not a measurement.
{"property": "XPS core-level shifts at a defect", "host": "β-Si₃N₄", "formula": "Si3N4", "space_group": "P6_3/m", "defect": "O on a site of N next to Si on a site of N", "symbol": "O_N–Si_N(-2)", "charge": -2, "series": ["Core-level shifts of O in β-Si₃N₄", "Core-level shifts of the host's atoms around a guest on a site of N next to Si on a site of N in β-Si₃N₄"], "method": "Every value is calculated by DFT, and not measured, in the plane-wave PAW program VASP 6.6.1. The cell has 168 sites, on a lattice from r²SCAN in our DFT code, with one mean-value k-point, a cutoff of 410 eV and the PAW files N, O and Si_GW. The start is the lowest state of this charge in an earlier search of many sites, shapes and spins, in r²SCAN and HSE06. Its relaxation is in the meta-GGA r²SCAN, as a closed shell. That state's bonds, charges and core levels are used to choose at most three atoms, within 5.5 Å of the defect. On that structure, r²SCAN, the screened hybrid HSE06 and the GGA PBEsol give each one's binding energy as the difference of two total energies (ΔSCF), without and with a whole core hole. Its electron leaves the cell, the valence electrons relax, and the atoms and the other core electrons are held. The hole has no spin, and there is no spin–orbit coupling. Such an energy holds a constant of the PAW file, so only its shift is given, from a reference in the same supercell. Our own code aligns each cell with the perfect one by its far atoms' core levels, and takes out the potential of a charged defect's images, as Kumagai and Oba's point charges (Phys. Rev. B 89, 195205) in the crystal's calculated static permittivity. Bader charges are from critic2, with the smooth valence density summed in the whole density's basins, so they can differ from all-electron ones. The warm-ups start from neutral atoms' density, which in a charged cell draws a harmless warning from VASP's mixer (BRMIX).", "definitions": "A positive shift is to a higher binding energy. It's that between two peaks of one sample, with one Fermi level, in the limit of few defects. A defect that moves the Fermi level also moves all the peaks together, which isn't counted. A charged defect's own potential is counted, with no screening by free carriers or by a nearby defect of the other sign. The initial-state part is from the Kohn–Sham core level in the ground state, and the screening part is the rest, which is negative where the electrons screen the hole better than at the reference. The final state is the one that an SCF with a closed shell reached, and there are no satellites, widths or intensities. Few atoms lie beside a dilute defect, so a shift doesn't show that its peak could be seen. A small v is a vacancy.", "lab_check": "This method missed its lab check, whose mark was a mean miss of 25%. On 36 shifts of a host's atom with one or two known bonds changed, r²SCAN's mean miss was 0.63 eV, or 56% of the measured shifts' mean size (59% in HSE06 and 52% in PBEsol). Of the 34 that were measured at 0.3 eV or more, it gave 33 the right sign and 1 almost no shift, but it gave the smaller shift of Si–H in silicon the wrong sign. All are lines of O, C, Si, Ge or As, so no metal's line was checked, and none was measured at a lone defect in a bulk crystal. They are of the same bond at a surface, at an interface or in a film, where its strain, screening and charge differ. Our shift was too large in 13 of the 14 where our defect was charged (mostly O–H), and too small in 15 of the 22 where it was neutral. On 6 shifts between two forms of a guest, mostly in heavily doped or implanted samples, r²SCAN's mean miss was 2.55 eV (89%), with every sign right. Most of that miss is from two shifts in SiO₂ between forms of opposite charge, which it made about 2.5 times too large.", "known_error": "In our tests in r²SCAN, a cell about twice as large moved 35 shifts at 16 charged defects by a mean 0.02 eV (1.5% of their mean size) and at most 0.08, and 12 shifts at 6 neutral ones by a mean 0.04 eV (6%) and at most 0.15, at a deep defect in silicon. A cutoff of 600 eV with harder PAW files for the light elements moved 20 shifts by a mean 0.01 eV (0.7%). Like atoms' core levels in the perfect cells differ by up to 0.04 eV, and mostly by under 0.01, so a shift of under 0.1 eV means little. Searching 61 defects again, with three times the random moves, found a lower state at 7 of their 183 stable charges (4%).", "notes": ["In our tests on a few gas molecules, the frozen core of this PAW file for Si made Si 2p shifts about 10% larger than all-electron ΔSCF's in PySCF with bonds to F or Cl, and about 20% with bonds to O."], "lines": [{"line": "O 1s", "atom": "O2", "which": "the defect's own O", "neighbours_in_r²SCAN": "2 Si at 1.63 to 1.64 Å", "Bader_charge_in_r²SCAN_e": -1.66, "against": "the line of O_N(+1) in the same crystal", "shift_eV": {"r²SCAN": -4.49, "HSE06": -4.49, "PBEsol": -4.23}, "agreement_between_methods": "The three methods agree on the sign. They span 0.26 eV, or 6% of their mean size.", "parts_in_r²SCAN_eV": {"initial_state": -4.46, "screening": -0.03}, "alignment_and_images_included_in_r²SCAN_eV": -1.17, "reference_sites_in_r²SCAN": [{"neighbours": "3 Si at 1.80 Å", "Bader_charge_e": -1.69}]}, {"line": "Si 2p", "atom": "Si1", "which": "part of the defect itself, on no site of Si's own or sharing one", "neighbours_in_r²SCAN": "4 Si at 2.17 to 2.67 Å and 1 N at 2.75 Å", "Bader_charge_in_r²SCAN_e": 0.89, "against": "the line of Si in the perfect crystal", "shift_eV": {"r²SCAN": -5.46, "HSE06": -5.39, "PBEsol": -4.99}, "agreement_between_methods": "The three methods agree on the sign. They span 0.47 eV, or 9% of their mean size.", "parts_in_r²SCAN_eV": {"initial_state": -4.63, "screening": -0.83}, "alignment_and_images_included_in_r²SCAN_eV": -0.74, "reference_sites_in_r²SCAN": [{"neighbours": "4 N at 1.73 to 1.74 Å", "Bader_charge_e": 3.08}]}, {"line": "N 1s", "atom": "N9", "which": "of the N at and around the defect, the one with the largest initial-state shift, which is on or near a site of its own, 2.4 Å from the nearest part of the defect", "neighbours_in_r²SCAN": "3 Si at 1.68 to 1.90 Å", "Bader_charge_in_r²SCAN_e": -2.28, "against": "the line of N on the same kind of site in the perfect crystal", "shift_eV": {"r²SCAN": -1.76, "HSE06": -1.76, "PBEsol": -1.69}, "shift_from_the_mean_line_of_all_its_sites_eV": {"r²SCAN": -1.66, "HSE06": -1.66, "PBEsol": -1.59}, "agreement_between_methods": "The three methods agree on the sign. They span 0.07 eV, or 4% of their mean size.", "parts_in_r²SCAN_eV": {"initial_state": -1.65, "screening": -0.11}, "alignment_and_images_included_in_r²SCAN_eV": -0.7, "reference_sites_in_r²SCAN": [{"is_this_atom's": true, "share": 0.75, "neighbours": "3 Si at 1.73 to 1.74 Å", "Bader_charge_e": -2.31, "shift_from_the_mean_eV": 0.1}, {"share": 0.25, "neighbours": "3 Si at 1.73 Å", "Bader_charge_e": -2.31, "shift_from_the_mean_eV": -0.3}]}], "structure_in_r²SCAN": {"shape": "One Si lies between the sites, with 4 Si at 2.17 to 2.67 Å and 1 N at 2.75 Å. One O lies between the sites, with 2 Si at 1.63 to 1.64 Å. A 3-fold site of N is empty, 1.11 Å from the Si and 3.26 Å from the O. A 3-fold site of N is empty, 2.29 Å from the Si and 1.19 Å from the O. The two empty sites are 2.81 Å apart. Those two atoms are 3.06 Å apart. The empty site of N is of kind 1 of 2, which has 3 Si at 1.73 to 1.74 Å in the perfect crystal. The empty site of N is of kind 1 of 2, which has 3 Si at 1.73 to 1.74 Å in the perfect crystal.", "largest_force_eV_per_Å": 0.02, "triplet_above_the_closed_shell_at_this_structure_and_k_point_eV": 2.1, "nearest_and_most_shifted_atoms": {"columns": "atom, x, y and z (Å from the defect's middle), Bader charge (e), and initial-state shift (eV; N 1s, O 1s and Si 2p) from its own site in the perfect crystal, or for one of the defect's own atoms from its reference", "rows": ["Si1 0.332 -0.994 0.790 +0.89 -4.63", "O2 -0.191 1.175 -1.301 -1.66 -4.46", "Si3 1.374 1.390 -1.739 +2.83 -1.16", "Si4 -0.988 -0.112 -0.699 +1.79 -2.09", "Si5 1.513 1.398 0.883 +1.87 -2.08", "Si6 -0.670 -0.028 2.476 +1.80 -1.89", "Si7 -0.556 -2.969 0.936 +1.80 -1.54", "N8 -2.357 0.923 -0.459 -2.31 -1.20", "N9 0.725 0.822 -3.437 -2.28 -1.65", "Si10 -1.985 2.619 -0.498 +3.08 -0.68", "N11 -1.278 3.306 -1.945 -2.30 -1.02", "Si12 -0.727 -0.098 -3.424 +3.08 -1.09", "N13 -0.896 -1.171 -2.087 -2.32 -1.29", "N14 1.593 3.119 -1.917 -2.30 -0.85", "N15 0.635 1.141 2.504 -2.29 -1.61", "N16 2.991 0.667 -1.887 -2.31 -0.84"]}, "references": {"O_N(+1)": "One O lies on a 3-fold site of N, with 3 Si at 1.80 Å. The site of N that holds O is of kind 2 of 2, which has 3 Si at 1.73 Å in the perfect crystal."}, "primitive_cell_Å": ["0.0000 0.0000 -2.9061", "3.8027 -6.5865 0.0000", "-7.6055 0.0000 0.0000"], "supercell_matrix": [[0, 2, 1], [0, 1, -1], [-4, -1, 0]], "nearest_image_Å": 13.2}, "run_times": ["r²SCAN relaxation in VASP, with core levels and a triplet's single point, 2 runs (168 atoms): 621 to 755 s each on 16 vCPUs (AMD EPYC, Intel Xeon).", "r²SCAN relaxation of the perfect cell in VASP, with core levels and Bader charges (168 atoms): 447 s on 16 vCPUs (AMD EPYC).", "r²SCAN single point in VASP, and its Bader charges in critic2, 3 runs (168 atoms): 249 to 279 s each on 16 vCPUs (AMD EPYC, Intel Xeon).", "r²SCAN single points without a core hole and with each, in VASP, from a semilocal warm-up, 4 runs (168 atoms): 317 to 799 s each on 16 vCPUs (AMD EPYC).", "HSE06 single point without a core hole, in VASP, from a semilocal warm-up, 3 runs (168 atoms): 684 to 1,181 s each on 16 vCPUs (AMD EPYC, Intel Xeon).", "HSE06 single point with a core hole, in VASP, from a semilocal warm-up, 7 runs (168 atoms): 632 to 964 s each on 16 vCPUs (AMD EPYC, Intel Xeon).", "PBEsol single points without a core hole and with each, in VASP, from a semilocal warm-up, 4 runs (168 atoms): 148 to 497 s each on 16 vCPUs (AMD EPYC, Intel Xeon).", "PBEsol single point without a core hole, in VASP, from a semilocal warm-up (168 atoms): 168 s on 16 vCPUs (AMD EPYC)."]}